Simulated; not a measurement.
{"formula": "La2CoIr4P3", "space_group": "P-4m2", "property": "Mössbauer parameters", "of": {"nucleus": "193Ir"}, "method": {"name": "r²SCAN", "program": "dft", "known_error": "These runs use the DFT code's usual PAW data, as the ground state did."}, "notes": ["The hyperfine field rests on the calculated magnetic order, leaves out its orbital and dipolar parts, which can be as large, and isn't given as a value. It has hardly been tested at this nucleus, and may be several times off.", "Spin–orbit coupling is left out, which can move the gradients at and beside Ir. In our tests it moved some heavy elements' by next to nothing, and Bi's in Bi₂Se₃ by over half.", "The gradients are those of the magnetic state, whose order, uneven filling of the orbitals or slight distortion can give a site a gradient or an asymmetry that the structure's symmetry forbids.", "The gradient at Ir depends on how its open d shell is filled, which spin–orbit coupling, left out here, can change. In our tests on four salts of Fe with nearly degenerate d orbitals, the splittings were mostly 1.6 to 3 times too large.", "The remaining notes are on the crystal's structure and ground state.", "r²SCAN puts the magnetic metals Cr, Fe and Co too low in energy beside many of their compounds, so one that has been made can seem unstable, most of all where that element is among its competing phases.", "r²SCAN can give a metal moments that are too large, or that the real one lacks, and can choose the wrong order."], "caution": "The crystal's structure or ground state is in some doubt; see the notes after the results.", "values": {"sites": {"Ir1": {"isomer_shift_mm_per_s": -0.93, "quadrupole_splitting_mm_per_s": -2.89, "Vzz_1e21_V_per_m2": -18.7, "asymmetry": 0, "Vzz_axis": "along c", "contact_hyperfine_field_T": null}, "Ir2": {"isomer_shift_mm_per_s": -0.99, "quadrupole_splitting_mm_per_s": -2.15, "Vzz_1e21_V_per_m2": -13.9, "asymmetry": 0, "Vzz_axis": "along c", "contact_hyperfine_field_T": null}, "Ir3": {"isomer_shift_mm_per_s": 0.7, "quadrupole_splitting_mm_per_s": 3.66, "Vzz_1e21_V_per_m2": 23.0, "asymmetry": 0.44, "Vzz_axis": "at right angles to c", "contact_hyperfine_field_T": null}}, "mean_isomer_shift_mm_per_s": -0.13}, "structure": {"cell": {"a": 4.135, "c": 9.929}, "sites": [["La", "2g", 0, 0.5, 0.2455], ["Co", "1a", 0, 0, 0], ["Ir", "1c", 0.5, 0.5, 0.5], ["Ir", "1d", 0, 0, 0.5], ["Ir", "2g", 0, 0.5, 0.8739], ["P", "1b", 0.5, 0.5, 0], ["P", "2g", 0, 0.5, 0.6362]], "relaxed_in": "r²SCAN", "starting_structure": "a calculated one from the Alexandria database"}, "ground_state": {"method": "r²SCAN", "program": "dft", "energy_above_hull_meV_per_atom": 65, "magnetic_order": "ferromagnetic", "kind_of_order_is_decided_in_this_method": false}, "notes_on_the_results": {"notes": ["The parameters are for atoms at rest. Velocities are for the γ ray of 73 keV. The splitting has the sign of eQVzz, for the ground level's tabulated quadrupole moment Q of +751 mb (Stone, IAEA, INDC(NDS)-0833, 2021). A site's number counts its element's sites in the structure's order.", "At Ir1 the calculation gives a contact hyperfine field of −3.1 T, counted as positive along the crystal's net spin moment.", "At Ir2 the calculation gives a contact hyperfine field of +9.8 T, counted as positive along the crystal's net spin moment.", "At Ir3 the calculation gives a contact hyperfine field of +8.8 T, counted as positive along the crystal's net spin moment.", "By Löwdin's projections in the DFT code, Ir1's d orbitals hold 8.03 electrons, and dxy + dx²−y² − (dxz + dyz)/2 − dz² is −0.21, with z along the axis of Vzz; Ir2's d orbitals hold 8.03 electrons, and dxy + dx²−y² − (dxz + dyz)/2 − dz² is −0.15, with z along the axis of Vzz; Ir3's d orbitals hold 8.10 electrons, and dxy + dx²−y² − (dxz + dyz)/2 − dz² is −0.05, with z along the axis of Vzz. These counts move charge from anions to cations, so they compare only between sites with like neighbours, and to about 0.03 electron. A positive imbalance makes Vzz more positive, but uneven p orbitals, which aren't counted, often outweigh it.", "The isomer shift is against Ir metal, from the density at the nucleus by a straight line that is fitted to the measured shifts of 7 sites. So few sites make the known error itself unsure, and five of them are complex ions, which we calculated in salts of our own choice.", "The remaining notes are on the crystal's structure and ground state.", "The magnetic order is undecided, since the lowest states are too close to rank with confidence."]}, "run_times": {"this_property": ["r²SCAN single point with electric field gradients (10 atoms, 2,352 k-points, spin-polarised): 2.1 min on 16 vCPUs (Intel Xeon).", "r²SCAN single point with electric field gradients on a coarser k-mesh as a check (10 atoms, 1,152 k-points, spin-polarised): 4.7 min on 4 vCPUs (Intel Xeon).", "r²SCAN single point (10 atoms, 576 k-points, spin-polarised): 59 s on 16 vCPUs (Intel Xeon).", "Together these used 68 vCPU-minutes."]}}